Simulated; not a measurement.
{"formula": "Sc2Se3", "space_group": "R-3", "property": "Seebeck coefficient against doping and temperature", "of": {"carriers": "holes"}, "method": {"name": "Boltzmann equation at a constant relaxation time, on r²SCAN's bands with spin–orbit coupling", "program": "The DFT code and BoltzTraP2 26.3.1", "known_error": "In our only tests with gaps over 1 eV in r²SCAN, on three oxides and TiCoSb, whose gaps reach 2.2 eV, it fell short of all 14 measured coefficients, typically by a third."}, "notes": ["BoltzTraP2 interpolated the bands from 344 k-points that symmetry leaves distinct, and misses further points near the edges by about 1 meV.", "Each mass is that of one parabolic band with as many holes and the same conductivity or Seebeck coefficient. Those are of the holes alone, and count the undoped crystal's own among them.", "The values without an axis are for grains of all orientations side by side.", "While one sign of carrier conducts, the coefficient depends on how the relaxation time changes with energy, and not on its length. The second set of values has scattering in proportion to the density of states, which in doped crystals missed measurements by more, nearly always falling short, and sometimes had the wrong sign.", "Doping only moves the Fermi level in the static crystal's bands, which is crude at 10²¹ per cm³. Phonon drag and polarons are left out, and whether the crystal can be so doped or so heated isn't calculated.", "The remaining notes are on the crystal's structure and ground state.", "The gap in r²SCAN is typically 20 to 30% too narrow, by our tests."], "caution": "Some of these results are doubtful; see the notes after them.", "values": {"net_doping_per_cm3": [1e+18, 1e+19, 1e+20, 1e+21], "seebeck_coefficient_microvolt_per_K": {"300 K": [405, 221, 93, 32], "600 K": [528, 334, 166, 63], "900 K": [584, 406, 223, 94]}, "seebeck_coefficient_with_scattering_by_density_of_states_microvolt_per_K": {"300 K": [326, 144, 39, 5], "600 K": [435, 243, 86, 11], "900 K": [501, 309, 132, 23]}, "seebeck_coefficient_by_axis_microvolt_per_K": {"a": {"300 K": [400, 216, 90, 34], "600 K": [524, 330, 164, 66], "900 K": [581, 404, 223, 96]}, "c": {"300 K": [434, 250, 105, 22], "600 K": [551, 355, 174, 51], "900 K": [596, 413, 224, 83]}}, "conductivity_over_relaxation_time_1e18_per_ohm_m_s": {"300 K": [0.063, 0.6, 5.0, 32], "600 K": [0.052, 0.51, 4.6, 31], "900 K": [0.046, 0.44, 4.1, 30]}, "conductivity_over_relaxation_time_by_axis_1e18_per_ohm_m_s": {"a": {"300 K": [0.081, 0.77, 6.1, 39], "600 K": [0.064, 0.63, 5.6, 38], "900 K": [0.056, 0.54, 5.0, 37]}, "c": {"300 K": [0.026, 0.26, 2.9, 17], "600 K": [0.026, 0.27, 2.6, 17], "900 K": [0.025, 0.24, 2.3, 16]}}, "undoped_seebeck_coefficient_microvolt_per_K": {"600 K": 436, "900 K": 310}, "undoped_seebeck_coefficient_with_scattering_by_density_of_states_microvolt_per_K": {"600 K": 923, "900 K": 610}, "undoped_seebeck_coefficient_by_axis_microvolt_per_K": {"a": {"600 K": 406, "900 K": 288}, "c": {"600 K": 599, "900 K": 415}}, "undoped_conductivity_over_relaxation_time_1e18_per_ohm_m_s": {"600 K": 0.00015, "900 K": 0.01}, "undoped_conductivity_over_relaxation_time_by_axis_1e18_per_ohm_m_s": {"a": {"600 K": 0.00019, "900 K": 0.013}, "c": {"600 K": 6.9e-05, "900 K": 0.0052}}, "undoped_carriers_of_each_sign_per_cm3": {"600 K": 2100000000000000.0, "900 K": 1.7e+17}, "fermi_level_below_the_valence_band_top_eV": {"300 K": [-0.05, 0.01, 0.13, 0.38], "600 K": [-0.18, -0.05, 0.1, 0.37], "900 K": [-0.33, -0.15, 0.05, 0.35]}, "conductivity_mass_in_electron_masses": {"300 K": [0.45, 0.47, 0.56, 0.88], "600 K": [0.54, 0.55, 0.61, 0.91], "900 K": [0.64, 0.64, 0.69, 0.95]}, "seebeck_mass_in_electron_masses": {"300 K": [0.5, 0.53, 0.71, 1.1], "600 K": [0.66, 0.67, 0.76, 1.1], "900 K": [0.78, 0.78, 0.84, 1.1]}, "highest_power_factor_over_relaxation_time_1e10_W_per_m_K2_s": {"300 K": 4.3, "600 K": 14, "900 K": 26}, "doping_at_that_power_factor_per_cm3": {"300 K": 9e+19, "600 K": 3e+20, "900 K": 6e+20}, "seebeck_coefficient_at_that_power_factor_microvolt_per_K": {"300 K": 97, "600 K": 109, "900 K": 115}, "with_a_coefficient_of_at_least_100_microvolt_per_K": {"highest_power_factor_over_relaxation_time_1e10_W_per_m_K2_s": {"300 K": 4.3}, "doping_at_that_power_factor_per_cm3": {"300 K": 8e+19}, "seebeck_coefficient_at_that_power_factor_microvolt_per_K": {"300 K": 101}}, "gap_of_these_bands_eV": 1.17}, "structure": {"cell": {"a": 6.688, "c": 19.092}, "sites": [["Sc", "3a", 0, 0, 0], ["Sc", "3b", 0, 0, 0.5], ["Sc", "6c", 0, 0, 0.1778], ["Se", "18f", 0.0086, 0.3516, 0.7531]], "relaxed_in": "r²SCAN", "starting_structure": "a calculated one from the Open Quantum Materials Database"}, "ground_state": {"method": "r²SCAN", "program": "dft", "energy_above_hull_meV_per_atom": 18, "magnetic_order": "none"}, "notes_on_the_results": {"notes": ["The undoped crystal's own electrons and holes change the coefficient by 10 μV/K or more up to 10¹⁸ per cm³ at 900 K, and the second set's often at heavier doping and lower temperature too. Those values hang on the gap, and on giving electrons and holes the same relaxation time. r²SCAN usually makes a gap too narrow. HSE06 gives these bands a gap of 1.68 eV.", "The bands have a gap of 1.17 eV, against a gap of 1.31 eV without spin–orbit coupling.", "Within 0.3 eV of their top, the valence bands have maxima at Γ (one valley) and at Γ (one valley, 0.07 eV lower).", "The undoped values hang on the gap, and the coefficient above all on the assumption that electrons and holes have the same relaxation time. At 600 K they hold only for a perfect crystal, since a real one's defects can outnumber so few carriers. At 600 K the coefficient can be tens of μV/K off, since the sums count no state over 18 kT from the Fermi level. At 300 K the gap is too wide for the sums to give them.", "The highest power factor is sought among the dopings of 10¹⁷ to 10²¹ per cm³ that give the coefficient the carriers' own sign, and leave the Fermi level within 0.5 eV of the gap. At 300 K its coefficient is under 100 μV/K in size, so the carriers' own conduction of heat would leave a poor thermoelectric.", "The remaining notes are on the crystal's structure and ground state.", "The crystal lies 18 meV per atom above another structure of this formula, one from the Materials Project in space group Fddd."]}, "run_times": {"this_property": ["r²SCAN+SOC single point with band energies, 3 runs (10 atoms, 50 k-points): from 15 s (bands at 35 k-points) to 44 s (bands at 185 k-points) on 16 vCPUs (AMD EPYC), summing to 89 s.", "BoltzTraP2, band interpolation and Boltzmann transport (10 atoms, 9 bands, 344 irreducible k-points): 5 s on 4 vCPUs (Intel Xeon).", "BoltzTraP2, band interpolation and search for valleys (10 atoms, 9 bands, 344 irreducible k-points): 3 s on 4 vCPUs (Intel Xeon).", "Together these used 24 vCPU-minutes."]}}